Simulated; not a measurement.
{"formula": "C14H12F12I2N2", "space_group": "P-1", "property": "effective masses", "method": {"name": "r²SCAN+rVV10 without spin–orbit coupling or phonons, as the bare bands' conductivity masses, averaged over each edge's carriers at 300 K", "program": "The DFT code and BoltzTraP2 26.3.1"}, "notes": ["A carrier's mass is the harmonic mean over directions.", "The distance to the next band is the least at one k-point, among the states within 0.1 eV of the edge.", "A density-of-states mass gives the effective density of states at 300 K, and can lie under the conductivity mass where a band isn't parabolic.", "Spin–orbit coupling on its heavy atoms can change the masses markedly.", "Values are capped at 50 mₑ. A heavier mass is only rough, and the interpolation's noise can make it far too light.", "Coordinates of k are in the reciprocal axes of the conventional cell.", "The remaining notes are on the crystal's structure and ground state.", "In a crystal of molecules, the gap in r²SCAN+rVV10 was typically 35 to 45% narrower than by G₀W₀ in our tests.", "With spin–orbit coupling a gap in r²SCAN+rVV10 is usually too narrow, so it needn't be nearer the real one than the gap without."], "values": {"electron_mass_mₑ": 15, "electron_masses_by_direction_mₑ": {"at 11° from [101]": 9.2, "at 31° from [10−1]": 12, "at 8° from the normal to the ac plane": "over 50"}, "electron_density_of_states_mass_mₑ": 11, "effective_density_of_conduction_states_at_300_K_per_cm3": 9.4e+20, "conduction_bottom_at": "zone-boundary point k = (0.5, 0.5, 0.5)", "distance_to_the_next_conduction_band_eV": 0.33, "hole_mass_mₑ": 9.8, "hole_masses_by_direction_mₑ": {"along b": 3.3, "at 5° from the normal to the ab plane": "over 50", "at 6° from the normal to the bc plane": "over 50"}, "hole_density_of_states_mass_mₑ": 13, "effective_density_of_valence_states_at_300_K_per_cm3": 1.2e+21, "valence_top_at": "zone-boundary point k = (0.5, 0.5, 0.5)", "distance_to_the_next_valence_band_eV": 0.21}, "structure": {"cell": {"a": 5.076, "b": 9.564, "c": 10.33, "alpha": 78.3, "beta": 78.11, "gamma": 83.32}, "sites": [["C", "2i", 0.0034, 0.092, 0.2793], ["C", "2i", 0.0664, 0.9776, 0.9334], ["C", "2i", 0.1404, 0.0479, 0.1452], ["C", "2i", 0.198, 0.1236, 0.3519], ["C", "2i", 0.2526, 0.6151, 0.2856], ["C", "2i", 0.3853, 0.5142, 0.0604], ["C", "2i", 0.4806, 0.5796, 0.1685], ["H", "2i", 0.1172, 0.9924, 0.656], ["H", "2i", 0.1363, 0.8127, 0.737], ["H", "2i", 0.1957, 0.0602, 0.8722], ["H", "2i", 0.1992, 0.8798, 0.9526], ["H", "2i", 0.2676, 0.1315, 0.0859], ["H", "2i", 0.2739, 0.951, 0.165], ["N", "2i", 0.3591, 0.1495, 0.4059], ["I", "2i", 0.4093, 0.7165, 0.4207], ["F", "2i", 0.0617, 0.7054, 0.2322], ["F", "2i", 0.1394, 0.4946, 0.3515], ["F", "2i", 0.1912, 0.6047, 0.0104], ["F", "2i", 0.2807, 0.3893, 0.1221], ["F", "2i", 0.332, 0.5136, 0.7793], ["F", "2i", 0.4064, 0.2975, 0.8939]], "relaxed_in": "r²SCAN+rVV10", "starting_structure": "a measured one from the Crystallography Open Database"}, "ground_state": {"method": "r²SCAN+rVV10", "program": "dft", "energy_above_hull_meV_per_atom": 325, "magnetic_order": "none"}, "notes_on_the_results": {"notes": ["Electrons, whose edge lies at the zone-boundary point k = (0.5, 0.5, 0.5): 9.19 mₑ at 11° from [101], 12.1 at 31° from [10−1] and 110 at 8° from the normal to the ac plane, with a harmonic mean of 14.9. Their density-of-states mass, with all bands and valleys, is 11.2 mₑ. At the edge's own wavevector, the next band lies 0.43 eV higher. Among the states within 0.1 eV of the edge, that vertical distance falls to about 0.33 eV.", "Holes, whose edge lies at the zone-boundary point k = (0.5, 0.5, 0.5): 3.32 mₑ along b, 350 at 5° from the normal to the ab plane and 570 at 6° from the normal to the bc plane, with a harmonic mean of 9.82. Their density-of-states mass, with all bands and valleys, is 12.9 mₑ. At the edge's own wavevector, the next band lies 0.36 eV lower. Among the states within 0.1 eV of the edge, that vertical distance falls to about 0.21 eV.", "The remaining notes are on the crystal's structure and ground state.", "Its volume ends 6% smaller than in the measured structure from which it began. The calculation leaves out thermal and zero-point expansion."], "on_the_method": {"known_error": "We have no test on crystals of molecules or on bands as narrow as its electrons' and holes', whose masses depend strongly on the functional, and whose real carriers often hop as small polarons."}}, "run_times": {"this_property": ["r²SCAN+rVV10 single point with band energies, 5 runs (42 atoms, 20 k-points): from 11 s (bands at 2 k-points) to 55 s (bands at 320 k-points) on 16 vCPUs (Intel Xeon), summing to 2.4 min.", "BoltzTraP2, band interpolation and Boltzmann transport (42 atoms, 5 bands, 309 irreducible k-points): 3 s on 4 vCPUs (AMD EPYC).", "Together these used 38 vCPU-minutes."]}}